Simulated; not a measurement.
{"formula": "Pd2Au3Sn2", "space_group": "C2/m", "property": "relaxed structure and formation energy", "method": {"name": "r²SCAN", "program": "dft", "known_error": "On alloys and other crystals with few anions or none in our tests, it missed measured formation enthalpies by 0.05 eV per atom and volumes by 1.5% on average. Its competing phases and elements may have used any of our builds. Put on one zero, their energies agreed within 0.13 meV per atom in nine of ten, but about one magnetic run in fifty ended in another state."}, "notes": ["A learned potential took the relaxation's first steps, and DFT finished it. No distortion of lower symmetry was looked for, except any that an order of spins or orbitals brings, so the crystal may be unstable against one.", "The values with spin–orbit coupling rest on a further run, with no atom moved. All the others leave it out.", "The hull is built from a list of measured and predicted phases of these elements, in the same method. Most of those were relaxed by a learned potential and then loosely by DFT, which in a few left the potential's cell as it was.", "In our tests the cohesive energies of 22 transition metals missed by 0.4 eV per atom on average, and a compound carries its elements' errors in proportion.", "The states at the Fermi level are averaged over about 0.1 eV.", "A label such as Au1 counts that element's sites, in the structure's order.", "The formation energy is relative to fcc Pd (ferromagnetic in r²SCAN, unlike the real metal; the moments lower that metal by about 10 meV per Pd atom), fcc Au and grey Sn.", "Our list of phases has no other structure of this formula, so none was compared.", "r²SCAN puts grey tin, the reference for Sn, about 0.1 eV per atom too far below white tin, the metal (against the real difference in Mehl et al., arXiv:2010.07168). So a metal's formation energy can be about 0.1 eV too high for each Sn atom, as our fit to measured intermetallics also finds, with a wide scatter. That changes its energy above the hull only where elemental Sn is a competing phase."], "structure": {"cell": {"a": 9.255, "b": 3.587, "c": 7.725, "beta": 92.83}, "sites": [["Pd", "4i", 0.1446, 0, 0.5808], ["Au", "2a", 0, 0, 0], ["Au", "4i", 0.2902, 0, 0.1396], ["Sn", "4i", 0.427, 0, 0.6877]], "relaxed_in": "r²SCAN", "before_relaxation": {"source": "a calculated one from the Alexandria database", "space_group": "C2/m", "cell": {"a": 9.379, "b": 3.556, "c": 7.896, "beta": 92.4}, "sites": [["Pd", "4i", 0.144, 0, 0.5818], ["Au", "2a", 0, 0, 0], ["Au", "4i", 0.2886, 0, 0.1399], ["Sn", "4i", 0.426, 0, 0.6876]]}}, "values": {"formation_energy_eV_per_atom": -0.223, "energy_above_hull_meV_per_atom": 64, "cohesive_energy_eV_per_atom": 3.79, "band_gap_eV": 0.0, "states_at_fermi_level_per_eV_per_atom": 0.26, "unenhanced_sommerfeld_coefficient_mJ_per_K2_per_mol_of_atoms": 0.61, "density_g_per_cm3": 13.5, "volume_Å3_per_atom": 18.3, "magnetic_order": "none", "formation_energy_with_spin_orbit_eV_per_atom": -0.217, "band_gap_with_spin_orbit_eV": 0.0, "states_at_fermi_level_with_spin_orbit_per_eV_per_atom": 0.26, "dimensions_of_bonding": 3, "is_polar": false, "nearest_neighbours_Å": {"Pd–Sn": 2.7, "Au–Au": 2.84}, "neighbours": {"Pd": "5 Sn (1 at 2.70, 2 at 2.80 and 2 at 2.85 Å), 2 Au at 2.85 Å and 3 Pd (1 at 2.90 and 2 at 2.97 Å)", "Au1": "6 Au (2 at 2.84 and 4 at 2.89 Å) and 4 Sn at 3.05 Å", "Au2": "5 Au (1 at 2.84, 2 at 2.87 and 2 at 2.89 Å), 2 Pd at 2.85 Å and 3 Sn (1 at 2.88 and 2 at 3.05 Å)", "Sn": "5 Pd (1 at 2.70, 2 at 2.80 and 2 at 2.85 Å), 5 Au (1 at 2.88 and 4 at 3.05 Å) and 1 Sn at 3.26 Å"}, "lowest_mixture_of_other_formulas": [{"formula": "PdSn", "space_group": "Pnma", "share_of_atoms": 0.571, "formation_energy_eV_per_atom": -0.503, "structure_is_from": "the Materials Project"}, {"formula": "Au", "share_of_atoms": 0.429}], "energy_above_that_mixture_meV_per_atom": 64}, "notes_on_the_results": {"notes": ["No lower state came from starting with parallel spins."]}, "run_times": {"relaxation_and_ground_state": ["The learned potential PET-MAD, first guess at the structure, which DFT may not use (7 atoms): 10 s on 4 vCPUs (Intel Xeon).", "r²SCAN single point, 4 runs (7 atoms): from 14 s (80 k-points, spin-polarised) to 22 s (240 k-points, spin-polarised, light settings) on 4 vCPUs (AMD EPYC), summing to 67 s.", "r²SCAN single point (7 atoms, 800 k-points): 11 s on 16 vCPUs (AMD EPYC).", "r²SCAN relaxation, 2 runs (7 atoms): 15 s (288 k-points, 7 steps) and 21 s (800 k-points, 6 steps) on 16 vCPUs (AMD EPYC).", "r²SCAN single point with band energies (7 atoms, 432 k-points, bands at 467 k-points): 17 s on 16 vCPUs (AMD EPYC).", "r²SCAN single point with density of states (7 atoms, 144 k-points, 1,152-point k-mesh for the density of states): 10 s on 16 vCPUs (AMD EPYC).", "r²SCAN+SOC single point with density of states (7 atoms, 144 k-points, 1,152-point k-mesh for the density of states): 32 s on 16 vCPUs (AMD EPYC).", "Together these used 33 vCPU-minutes."]}}